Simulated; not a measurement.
{"formula": "Ca2Pd6Bi", "space_group": "C2/m", "property": "plasma frequency and Fermi velocity", "method": {"name": "r²SCAN", "program": "The DFT code and BoltzTraP2 26.3.1", "known_error": "In our tests on 28 metals, its plasma frequencies missed the measured ones by 13% in the median and were mostly too high, most of all in the magnets Fe and FeSn, at 1.7 and 2.6 times the measured."}, "notes": ["BoltzTraP2 interpolated the bands from 826 irreducible k-points. The sums over the Fermi surface are at 300 K, without spin–orbit coupling. The plasma frequency is Drude's, unscreened. All electrons are taken to have one mean free path λ, which isn't calculated. Correlations that make electrons heavier are left out."], "values": {"plasma_frequency_eV": 3.93, "rms_fermi_velocity_1e5_m_per_s": 5.05, "resistivity_times_mean_free_path_1e-16_ohm_m2": 17.1, "lowest_plasma_frequency_eV": 3.45, "highest_plasma_frequency_eV": 4.45, "resistivity_times_mean_free_path_along_best_axis_1e-16_ohm_m2": 13.7, "resistivity_times_mean_free_path_along_worst_axis_1e-16_ohm_m2": 21.3}, "structure": {"cell": {"a": 9.91, "b": 5.701, "c": 6.461, "beta": 103.87}, "sites": [["Ca", "4i", 0.3602, 0, 0.1744], ["Pd", "4i", 0.1191, 0, 0.6738], ["Pd", "8j", 0.1406, 0.2628, 0.3269], ["Bi", "2a", 0, 0, 0]], "relaxed_in": "r²SCAN", "starting_structure": "a calculated one from the Alexandria database"}, "ground_state": {"method": "r²SCAN", "program": "dft", "energy_above_hull_meV_per_atom": 46, "magnetic_order": "none"}, "notes_on_the_results": {"notes": ["The plasma frequency is 4.45 eV at 14° from the normal to the ab plane, 3.83 at 14° from a and 3.45 along b, with a root mean square of 3.93. On their own k-mesh, these sums have 0.46 states per eV and atom at the Fermi level.", "The resistivity times λ is 13.7 × 10⁻¹⁶ Ω m² at 18° from the normal to the ab plane, 17.9 at 18° from a and 21.3 along b, with a harmonic mean of 17.1."]}, "run_times": {"this_property": ["r²SCAN single point with band energies, 5 runs (9 atoms, 240 k-points): from 11 s (bands at 114 k-points) to 31 s (bands at 826 k-points) on 16 vCPUs (AMD EPYC), summing to 1.8 min.", "BoltzTraP2, band interpolation and Boltzmann transport, 3 runs (9 atoms, 6 bands): from 4 s (114 irreducible k-points) to 7 s (826 irreducible k-points) on 4 vCPUs (AMD EPYC), summing to 17 s.", "Together these used 30 vCPU-minutes."]}}